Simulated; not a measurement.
{"formula": "HfZrFe2Ir2Al2", "space_group": "P-4m2", "property": "relaxed structure and formation energy", "method": {"name": "r²SCAN", "program": "dft", "known_error": "On alloys and other crystals with few anions or none in our tests, it missed measured formation enthalpies by 0.05 eV per atom and volumes by 1.5% on average. Its competing phases and elements may have used any of our builds. Put on one zero, their energies agreed within 0.13 meV per atom in nine of ten, but about one magnetic run in fifty ended in another state."}, "notes": ["A learned potential took the relaxation's first steps, and DFT finished it. No distortion of lower symmetry was looked for, except any that an order of spins or orbitals brings, so the crystal may be unstable against one.", "The values with spin–orbit coupling rest on a further run, with no atom moved. All the others leave it out.", "The hull is built from a list of measured and predicted phases of these elements, in the same method. Most of those were relaxed by a learned potential and then loosely by DFT, which in a few left the potential's cell as it was.", "In our tests the cohesive energies of 22 transition metals missed by 0.4 eV per atom on average, and a compound carries its elements' errors in proportion.", "A label such as Al1 counts that element's sites, in the structure's order.", "Our list of phases has no other structure of this formula, so none was compared.", "r²SCAN puts the magnetic metals Cr, Fe and Co too low in energy beside many of their compounds, so one that has been made can seem unstable, most of all where that element is among its competing phases. In our tests, the formation energies of CoSb, Co₂P, Zr₂Co, HfCo₂, FeGe, FeSi and Cr₃Si lay about 0.1 to 0.2 eV per atom above measured ones, but those of Pt's alloys with Cr or Fe (CrPt₃, FePt, FePt₃ and Fe₃Pt) lay about as far below.", "In an intermetallic compound, boride, carbide or silicide of a transition metal, the gap in r²SCAN can be too wide as well as too narrow."], "caution": "Some of these results are doubtful; see the notes after them.", "structure": {"cell": {"a": 4.359, "c": 6.166}, "sites": [["Hf", "1a", 0, 0, 0], ["Zr", "1c", 0.5, 0.5, 0.5], ["Fe", "2g", 0, 0.5, 0.2486], ["Ir", "2g", 0, 0.5, 0.7518], ["Al", "1b", 0.5, 0.5, 0], ["Al", "1d", 0, 0, 0.5]], "relaxed_in": "r²SCAN", "before_relaxation": {"source": "a calculated one from the Open Quantum Materials Database", "space_group": "P-4m2", "cell": {"a": 4.38, "c": 6.195}, "sites": [["Hf", "1a", 0, 0, 0], ["Zr", "1c", 0.5, 0.5, 0.5], ["Fe", "2g", 0, 0.5, 0.2489], ["Ir", "2g", 0, 0.5, 0.7521], ["Al", "1b", 0.5, 0.5, 0], ["Al", "1d", 0, 0, 0.5]]}}, "values": {"formation_energy_eV_per_atom": -0.678, "energy_above_hull_meV_per_atom": 87, "cohesive_energy_eV_per_atom": 6.03, "band_gap_eV": 0.54, "gap_is_direct": true, "least_direct_gap_eV": 0.54, "density_g_per_cm3": 11.62, "volume_Å3_per_atom": 14.64, "magnetic_order": "none", "formation_energy_with_spin_orbit_eV_per_atom": -0.677, "band_gap_with_spin_orbit_eV": 0.49, "least_direct_gap_with_spin_orbit_eV": 0.49, "dimensions_of_bonding": 3, "is_polar": false, "nearest_neighbours_Å": {"Fe–Al": 2.66, "Hf–Fe": 2.66, "Hf–Ir": 2.66, "Ir–Al": 2.66, "Zr–Fe": 2.67}, "neighbours": {"Hf": "4 Ir at 2.66 Å, 4 Fe at 2.66 Å and 6 Al at 3.08 Å", "Zr": "4 Fe at 2.67 Å, 4 Ir at 2.68 Å and 6 Al at 3.08 Å", "Fe": "2 Hf at 2.66 Å, 4 Al (2 at 2.66 and 2 at 2.67 Å), 2 Zr at 2.67 Å and 6 Ir (1 at 3.06, 4 at 3.08 and 1 at 3.10 Å)", "Ir": "2 Hf at 2.66 Å, 4 Al (2 at 2.66 and 2 at 2.68 Å), 2 Zr at 2.68 Å and 6 Fe (1 at 3.06, 4 at 3.08 and 1 at 3.10 Å)", "Al1": "4 Ir at 2.66 Å, 4 Fe at 2.66 Å, 4 Hf at 3.08 Å and 2 Zr at 3.08 Å", "Al2": "4 Fe at 2.67 Å, 4 Ir at 2.68 Å, 4 Zr at 3.08 Å and 2 Hf at 3.08 Å"}, "lowest_mixture_of_other_formulas": [{"formula": "Zr6Ir5Al7", "space_group": "P6_3/mcm", "share_of_atoms": 0.375, "formation_energy_eV_per_atom": -1.01, "structure_is_by_analogy": true}, {"formula": "HfIrAl", "space_group": "Pnma", "share_of_atoms": 0.25, "formation_energy_eV_per_atom": -1.016, "structure_is_from": "OQMD"}, {"formula": "Fe", "share_of_atoms": 0.25}, {"formula": "Ir2HfAl", "space_group": "I4/mmm", "share_of_atoms": 0.083, "formation_energy_eV_per_atom": -1.067, "structure_is_from": "OQMD"}, {"formula": "HfIr", "space_group": "Cmcm", "share_of_atoms": 0.042, "formation_energy_eV_per_atom": -1.053, "structure_is_by_analogy": true}], "energy_above_that_mixture_meV_per_atom": 87}, "notes_on_the_results": {"notes": ["With a gap as narrow as this crystal's, r²SCAN can put the wrong valley lowest, as it does in Ge.", "The formation energy is relative to hcp Hf, ω-Zr (lower in r²SCAN than its usual form), ferromagnetic bcc Fe, fcc Ir and fcc Al.", "No moments survive from a start with parallel spins.", "The band gap is direct, at Γ. The conduction bands are as low at M, to within 0.01 eV."]}, "run_times": {"relaxation_and_ground_state": ["The learned potential PET-OMat, first guess at the structure, which DFT may not use (8 atoms): 10 s on 4 vCPUs (AMD EPYC).", "r²SCAN single point, 4 runs (8 atoms): from 8 s (96 k-points) to 15 s (360 k-points) on 4 vCPUs (AMD EPYC), summing to 52 s.", "r²SCAN relaxation (8 atoms, 150 k-points, 5 steps): 13 s on 4 vCPUs (AMD EPYC).", "r²SCAN single point with band energies, 2 runs (8 atoms, 245 k-points): 12 s (bands at 6 k-points) and 24 s (bands at 100 k-points) on 4 vCPUs (AMD EPYC).", "r²SCAN+SOC single point with band energies (8 atoms, 96 k-points, bands at 10 k-points): 20 s on 4 vCPUs (AMD EPYC).", "Together these used 8.7 vCPU-minutes."]}}